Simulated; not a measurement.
{"formula": "Ca2BrCl3", "space_group": "C2/m", "property": "electric field gradients and quadrupole couplings", "method": {"name": "r²SCAN+rVV10", "program": "dft", "known_error": "In our tests on 74 crystals, 83 quadrupole couplings of various elements lay typically 10% from the measured ones, and within 25% four times in five, though small ones can be far off."}, "notes": ["The gradients are for atoms at rest. Vzz is the tensor's principal value of largest size. A coupling is the size of eQVzz/h, for the isotope's tabulated quadrupole moment Q (Stone, IAEA, INDC(NDS)-0833, 2021). A site's number counts its element's sites in the structure's order.", "The remaining notes are on the crystal's structure and ground state.", "The gap of a halide in r²SCAN+rVV10 is typically 25 to 35% too narrow, by our tests."], "values": {"sites": {"Ca1": {"Vzz_1e21_V_per_m2": 1.61, "asymmetry": 0.11, "isotope": "43Ca", "quadrupole_coupling_size_MHz": 1.59, "highest_NQR_line_MHz": 0.341}, "Ca2": {"Vzz_1e21_V_per_m2": 1.41, "asymmetry": 0.08, "isotope": "43Ca", "quadrupole_coupling_size_MHz": 1.39, "highest_NQR_line_MHz": 0.297}, "Br": {"Vzz_1e21_V_per_m2": -1.43, "asymmetry": 0.37, "isotope": "79Br", "quadrupole_coupling_size_MHz": 10.7, "highest_NQR_line_MHz": 5.45}, "Cl1": {"Vzz_1e21_V_per_m2": -1.78, "asymmetry": 0.11, "Vzz_axis": "along c", "isotope": "35Cl", "quadrupole_coupling_size_MHz": 3.52, "highest_NQR_line_MHz": 1.76}, "Cl2": {"Vzz_1e21_V_per_m2": -2.17, "asymmetry": 0.12, "Vzz_axis": "at 56° to its shortest bond (to Ca)", "isotope": "35Cl", "quadrupole_coupling_size_MHz": 4.28, "highest_NQR_line_MHz": 2.15}, "Cl3": {"Vzz_1e21_V_per_m2": -2.04, "asymmetry": 0.03, "Vzz_axis": "at 61° to its shortest bond (to Ca)", "isotope": "35Cl", "quadrupole_coupling_size_MHz": 4.03, "highest_NQR_line_MHz": 2.01}}}, "structure": {"cell": {"a": 16.473, "b": 4.148, "c": 11.64, "beta": 121.57}, "sites": [["Ca", "4i", 0.1286, 0, 0.3671], ["Ca", "4i", 0.3762, 0, 0.1057], ["Br", "4i", 0.065, 0, 0.6936], ["Cl", "4i", 0.1971, 0, 0.0733], ["Cl", "4i", 0.3175, 0, 0.4525], ["Cl", "4i", 0.4345, 0, 0.8176]], "relaxed_in": "r²SCAN+rVV10", "starting_structure": "a calculated one from the Alexandria database"}, "ground_state": {"method": "r²SCAN+rVV10", "program": "dft", "energy_above_hull_meV_per_atom": 23, "magnetic_order": "none"}, "notes_on_the_results": {"notes": ["By Löwdin's projections, Cl1's p orbital along the axis of Vzz holds 1.86 electrons, and the two across it 1.84 each on average; Cl2's p orbital along the axis of Vzz holds 1.86 electrons, and the two across it 1.84 each on average; Cl3's p orbital along the axis of Vzz holds 1.87 electrons, and the two across it 1.84 each on average. These counts move charge from anions to cations, so they compare only between sites with like neighbours, and to about 0.03 electron. In our tests an imbalance of under 0.2 electron followed the gradient poorly."]}, "run_times": {"this_property": ["r²SCAN+rVV10 single point with electric field gradients (12 atoms, 120 k-points): 12 s on 16 vCPUs (Intel Xeon).", "r²SCAN+rVV10 single point (12 atoms, 120 k-points): 12 s on 16 vCPUs (Intel Xeon).", "Together these used 6.4 vCPU-minutes."]}}